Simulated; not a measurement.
{"formula": "MgCu2Au", "space_group": "Pmmn", "property": "Bader charges", "method": {"name": "r²SCAN, with Bader's analysis of the density", "program": "our DFT code", "known_error": "In our tests on over 100 crystals, our DFT code's and VASP's mean charges of an element differed by 0.01 e in the median, and by about 0.3 e at most, in perchlorates, where our DFT code's match a calculation with all the electrons."}, "notes": ["A Bader charge is not an oxidation state: in a salt it's usually smaller, and in an alloy it also counts how the atoms share the space.", "Our own script averages the atoms' charges, and gives any maximum of the density on a bond between two like atoms of a non-metal or metalloid to those atoms.", "Electrons between the atoms, as in an electride, count as an atom's unless the density has a maximum there.", "The values leave out spin–orbit coupling."], "values": {"mean_charges_e": {"Mg": 1.61, "Cu": -0.2, "Au": -1.21}, "mean_basin_volumes_Å3": {"Mg": 5.3, "Cu": 14.5, "Au": 23.2}}, "structure": {"origin_choice": 2, "cell": {"a": 4.432, "b": 5.484, "c": 4.738}, "sites": [["Mg", "2a", 0.25, 0.25, 0.1626], ["Cu", "4e", 0.25, 0.5007, 0.6591], ["Au", "2b", 0.25, 0.75, 0.1807]], "relaxed_in": "r²SCAN", "starting_structure": "a calculated one from the Open Quantum Materials Database"}, "ground_state": {"method": "r²SCAN", "program": "our DFT code", "energy_above_hull_meV_per_atom": 92, "magnetic_order": "none"}, "run_times": {"this_property": ["Our DFT code, r²SCAN single point with Bader charges (8 atoms, 784 k-points): 23 s on 4 vCPUs (AMD EPYC)."]}}